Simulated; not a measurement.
{"formula": "KCdCo2Br8", "space_group": "P1", "property": "band gap", "method": {"name": "HSE06, without phonons or spin–orbit coupling", "program": "dft", "known_error": "In our tests HSE06 left no gap in two magnets that are measured to have one of about 1 eV or more."}, "notes": ["The calculation keeps the crystal's symmetry, so it could miss a gap that needs orbitals or charges to order, or atoms to pair.", "The remaining notes are on the crystal's structure and ground state.", "r²SCAN+U+rVV10 can choose the wrong magnetic order, or give one to a crystal that really has none.", "With a U, an order of the d orbitals can distort a crystal far more than it really does."], "caution": "The crystal's structure or ground state is in some doubt; see the notes after the results.", "values": {"band_gap_eV": 0.0, "sizes_of_the_largest_moments_within_atomic_spheres_μB": {"Co": 2.6, "Br": 0.16}}, "structure": {"cell": {"a": 6.343, "b": 6.697, "c": 9.891, "alpha": 73.67, "beta": 83.94, "gamma": 62.06}, "sites": [["K", "1a", 0, 0, 0], ["Cd", "1a", 0.7032, 0.9428, 0.5571], ["Co", "1a", 0.0035, 0.3954, 0.3154], ["Co", "1a", 0.4362, 0.4873, 0.7969], ["Br", "1a", 0.0099, 0.7356, 0.3463], ["Br", "1a", 0.105, 0.8585, 0.7013], ["Br", "1a", 0.3583, 0.0283, 0.3706], ["Br", "1a", 0.4597, 0.1194, 0.7929], ["Br", "1a", 0.464, 0.465, 0.0473], ["Br", "1a", 0.6509, 0.3715, 0.41], ["Br", "1a", 0.7972, 0.5, 0.7059], ["Br", "1a", 0.9544, 0.4824, 0.0585]], "relaxed_in": "r²SCAN+U+rVV10 (U = 2.3 eV on Co)", "starting_structure": "a calculated one from the Alexandria database"}, "ground_state": {"method": "r²SCAN+U+rVV10", "program": "dft", "energy_above_hull_meV_per_atom": 107, "band_gap_eV": 0.0, "magnetic_order": "ferromagnetic", "kind_of_order_is_decided_in_this_method": false}, "notes_on_the_results": {"notes": ["Neither spin has a gap at the Fermi level in HSE06.", "The remaining notes are on the crystal's structure and ground state.", "The crystal's relaxation moved far from the starting structure.", "The crystal's relaxation began in space group R-3 with 12 atoms in the primitive cell, and didn't keep that symmetry.", "The magnetic order is undecided, since the lowest states are too close to rank with confidence.", "The ground state's Fermi level lies about 0.6 eV below a gap of about 2.0 eV, with 1 hole between them for every 12 atoms.", "The crystal comes out as a metal with its U, which suits insulators: a U favours moments, and an order of charges or orbitals that would open a gap can be missed."]}, "run_times": {"this_property": ["HSE06 single point with band energies, 2 runs (12 atoms, 60 k-points, bands at 8 k-points, spin-polarised): 96 s to 2.4 min each on 32 vCPUs (Intel Xeon).", "PBEsol+U single point, 2 runs (12 atoms, 12 k-points, spin-polarised): 12 to 17 s each on 4 vCPUs.", "PBEsol+U search for the lowest filling of the orbitals (12 atoms, 12 k-points, spin-polarised, light settings): 70 s on 4 vCPUs (Intel Xeon).", "Together these used 2.2 vCPU-hours."]}}